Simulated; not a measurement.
{"formula": "CsAcF4", "space_group": "P4/mmm", "property": "effective masses", "method": {"name": "r²SCAN without spin–orbit coupling or phonons, as the bare bands' conductivity masses, averaged over each edge's carriers at 300 K", "program": "The DFT code and BoltzTraP2 26.3.1"}, "notes": ["A carrier's mass is the harmonic mean over directions.", "The distance to the next band is the least at one k-point, among the states within 0.1 eV of the edge.", "Spin–orbit coupling on its heavy atoms can change the masses markedly.", "The remaining notes are on the crystal's structure and ground state.", "The gap of a halide in r²SCAN is typically 25 to 35% too narrow, by our tests."], "caution": "Some of these results are doubtful; see the notes after them.", "values": {"electron_mass_mₑ": 0.56, "electron_masses_by_direction_mₑ": {"in the ab plane": 0.51, "along c": 0.66}, "electron_density_of_states_mass_mₑ": 0.55, "effective_density_of_conduction_states_at_300_K_per_cm3": 1e+19, "conduction_bottom_at": "Γ", "distance_to_the_next_conduction_band_eV": 1.27, "hole_mass_mₑ": 5.4, "hole_masses_by_direction_mₑ": {"in the ab plane": 3.8, "along c": 27}, "hole_density_of_states_mass_mₑ": 7.2, "effective_density_of_valence_states_at_300_K_per_cm3": 4.9e+20, "valence_top_at": "M", "distance_to_the_next_valence_band_eV": 0.07}, "structure": {"cell": {"a": 4.254, "c": 6.999}, "sites": [["Cs", "1a", 0, 0, 0], ["Ac", "1d", 0.5, 0.5, 0.5], ["F", "4i", 0, 0.5, 0.3042]], "relaxed_in": "r²SCAN", "starting_structure": "a calculated one from the Open Quantum Materials Database"}, "ground_state": {"method": "r²SCAN", "program": "dft", "energy_above_hull_meV_per_atom": 25, "magnetic_order": "none"}, "notes_on_the_results": {"notes": ["The remaining notes are on the crystal's structure and ground state.", "The crystal lies 25 meV per atom above another structure of this formula, one built by analogy with a form of KLaF₄, in space group Pnma."], "on_the_method": {"known_error": "We have no test on bands as narrow as its holes', whose masses depend strongly on the functional, and whose real carriers often hop as small polarons, while in our tests the electrons' masses of 12 semiconductors were 8% off HSE06's."}}, "run_times": {"this_property": ["r²SCAN single point with band energies, 3 runs (6 atoms, 64 k-points): from 6 s (bands at 50 k-points) to 16 s (bands at 226 k-points) on 4 vCPUs (AMD EPYC), summing to 29 s.", "r²SCAN single point with band energies, 2 runs (6 atoms, 64 k-points, bands at 320 k-points): 6 to 9 s each on 16 vCPUs.", "BoltzTraP2, band interpolation and Boltzmann transport (6 atoms, 7 bands, 328 irreducible k-points): 7 s on 4 vCPUs (AMD EPYC).", "Together these used 6.4 vCPU-minutes."]}}